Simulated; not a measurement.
{"formula": "Ag5Au6Ga", "space_group": "Immm", "property": "optical response and colour of a metal", "method": {"name": "r²SCAN", "program": "dft", "known_error": "In our tests on 21 metals, its reflectance near 633 nm missed the measured one by 4 percentage points in the median, but by 19 to 28 in copper, TiN and AuAl₂, and in an earlier test by 38 in VN."}, "notes": ["The spectrum is that of independent particles, without local fields or spin–orbit coupling. The free electrons' damping isn't calculated, but taken as 0.1 eV. The transitions between bands are smeared by 0.1 eV, and their lifetimes, which would smooth peaks and dips, are left out.", "A reflectance is a flat surface's at normal incidence, and the colour is that of its mirror reflection in daylight. They and ε are means over polarisations. The film is free-standing and has that mean ε, and the sunlight is AM1.5G. The sphere is far smaller than the wavelength, and a value for a range is a mean over photon energy.", "r²SCAN puts the filled d bands of Ag and Au too high, so any transitions from them begin too low, in a true metal by some tenths of an eV.", "The lowest plasmon is taken as the first energy at which ε₁ rises through zero with an ε₂ under 2, or under 5 if that zero is sharp."], "structure": {"cell": {"a": 4.21, "b": 7.866, "c": 12.511}, "sites": [["Ag", "2a", 0, 0, 0], ["Ag", "4i", 0, 0, 0.3196], ["Ag", "4j", 0.5, 0, 0.1588], ["Au", "4h", 0, 0.2285, 0.5], ["Au", "8l", 0, 0.2596, 0.1624], ["Ga", "2d", 0.5, 0, 0.5]], "relaxed_in": "r²SCAN", "starting_structure": "a calculated one from the Alexandria database"}, "values": {"unscreened_plasma_energy_of_free_electrons_eV": 7.63, "least_unscreened_plasma_energy_over_polarisations_eV": 7.26, "polarisation_of_plasmon_and_onset": "none, as they are those of the mean ε", "lowest_plasmon_eV": null, "interband_onset_eV": null, "reflectance_percent": {"450 nm": 52, "550 nm": 78, "633 nm": 86, "650 nm": 87}, "permittivity_at_633_nm": {"ε1": -15, "ε2": 5.2}, "interband_ε2": {"0.5 eV": 87, "0.75 eV": 34, "1 eV": 20, "1.25 eV": 11, "1.5 eV": 7.1, "2 eV": 4.4, "3 eV": 6.6, "5 eV": 4.4}, "plasmonic_quality_−ε1/ε2_at_633_nm": 3.0, "colour_CIELAB": {"L*": 90, "a*": 0, "b*": 20, "C*": 20}, "sunlight_absorbed_by_an_opaque_piece_percent": 18, "daylight_through_a_10_nm_film_percent": 48, "width_of_hyperbolic_range_eV": 0.0, "absorption_of_a_small_sphere_in_water_um2_per_um3": {"400 to 700 nm": 30, "700 to 1350 nm": 1.3}, "mean_interband_ε2_from_800_to_2500_nm": 25}, "ground_state": {"method": "r²SCAN", "program": "dft", "energy_above_hull_meV_per_atom": 24, "magnetic_order": "none"}, "notes_on_the_results": {"notes": ["The free electrons' plasma energy is 7.63 eV (7.9 along a, 7.3 along b and 7.7 along c). The mean ε₁ first rises through zero at 6.17 eV, but with an ε₂ of 3.7 that is too damped to count as a plasmon. With such a loss a zero counts only if its width is under a fifth of its energy, and this one's width is more than that energy. The mean ε has no plasmon up to 23 eV.", "Up to 8 eV, the mean ε₂ of the transitions between bands has a local peak of 6.6 at 3.0 eV. It is already over 1 at 0.3 eV, the lowest energy that is looked at, so no onset is given.", "At 633 nm, depending on the polarisation, it reflects 88% along a, 83% along b and 88% along c, a contrast of 5 points.", "The absorption of a small sphere of it in water has no strong, clear peak between 0.5 and 5 eV, but rises to 84 μm² per μm³ by 5 eV. The sphere's plasmon needs ε₁ near −3.5 and a small ε₂.", "From 6.06 eV to 6.33 eV, ε₁ is negative for one polarisation and positive for another. But to count as hyperbolic it has to be larger in size than ε₂ in both, and no such range is 0.05 eV wide. Within that stretch it comes nearest at 6.14 eV, where ε is −0.06 + 3.7i along a, 0.08 + 3.8i along b and −0.08 + 3.6i along c."]}, "run_times": {"this_property": ["r²SCAN single point with independent-particle optics (12 atoms, 300 k-points, 150-point k-mesh for the optics, 176 bands, k·p interpolation between the k-points): 3.2 min on 4 vCPUs (Intel Xeon)."]}}